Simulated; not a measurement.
{"material": "amorphous SiO₂/largely crystalline HfO₂ with an oxide layer of 50% Mo and 50% Y", "family": "dipole layers between amorphous silica and largely crystalline hafnia", "design": {"dopant": "Y", "codopant": "Mo", "share": 50}, "added_cations_1e14_per_cm2": {"Mo": 3.63, "Y": 3.63}, "method": "Learned potentials made this structure. NEP89 quenched the two films, and PET-MAD relaxed them, and then, with every mass set to 25 u, melted the middle of the stack at 5000 K, held it at 3200 K for 4.5 ps, cooled it to 1400 K in 9 ps and then to 100 K, and relaxed it. r²SCAN at 500 eV (PAW, Γ point, dipole correction) then relaxed it for up to 12 steps, towards 0.12 eV/Å. Atoms tagged 0 stayed where the potentials put them, and those tagged 2 moved as one body. The undoped stacks' and crystalline oxides' values were calculated beforehand in the DFT code, with the same PAW files. A threshold shift is the vacuum step of a blank, which is the same stack with a layer of HfO₂, less this stack's.", "check_against_measurements": "This method missed its check: for six elements, differences between mean shifts were 0.32 V off, where 0.25 was allowed and predicting no change gives 0.44. That supports a large change's direction, and not its size. The other quantities are unchecked. No measured shift was compared for Mo. Measured with Y alone, in other stacks: −0.14 V for 0.1 nm of its oxide, and −0.22 V for 0.7 nm (Zheng et al., IEEE Transactions on Electron Devices, 2022).", "limits": "There is no silicon channel, gate metal or fixed charge, and the layer was put at the interface by hand. The potentials have no explicit long-range electrostatics. PET-MAD's energies favour large dipoles more than r²SCAN's do, so it probably exaggerates differences between layers. The slab's free faces can set its gap. The melt's height is fixed by an assumed volume for each oxide, which the added thickness mostly repeats.", "note": "This is one small glass. Its step scatters from glass to glass by 0.6 to 1.2 V, depending on the layer, so only the mean of many is a prediction. A state's shares are as the DFT code divides it among the atoms, and another division would give other shares.", "zero_of_the_shifts": "The blank only adds HfO₂ to HfO₂, which should shift nothing, yet its vacuum step lies 0.26 ± 0.05 V from that of the stack with no layer, for an unknown cause. So the zero of these shifts is unsure by about that much, and those from the blank were mostly more negative than the measured ones. This layer's mean shift is negative from the blank and positive from the stack with no layer, so the calculation doesn't show which way it moves a threshold.", "threshold_shift_of_all_cells_V": {"mean": -0.226, "standard_error": 0.074, "cells": 128, "mean_from_the_stack_with_no_layer": 0.039}, "r2SCAN": {"vacuum_step_hafnia_less_silica_eV": 0.296, "slab_gap_eV": 2.068, "highest_filled_state_shares": {"Si": 0.0, "O": 0.96, "Hf": 0.04, "Y": 0.0, "Mo": 0.0}, "lowest_empty_state_shares": {"Si": 0.0, "O": 0.37, "Hf": 0.05, "Y": 0.01, "Mo": 0.57}, "threshold_shift_V": -1.804, "largest_force_left_eV_per_angstrom": 0.193, "dopants": {"Mo": {"effective_coordination_number": 4.11, "oxygen_bond_angstrom": 1.789, "share_of_its_oxygens_on_Si": 0.11, "share_of_its_oxygens_on_Hf": 0.5}, "Y": {"effective_coordination_number": 5.89, "oxygen_bond_angstrom": 2.278, "share_of_its_oxygens_on_Si": 0.24, "share_of_its_oxygens_on_Hf": 0.57}}, "Si_O_Si_bridges": 43, "oxygens_on_one_Si": 9, "O_O_bonds": 0}, "structure_from_the_learned_potentials": {"cell_angstrom": [10.5, 10.5, 30.0], "elements": "Si O O O O O O Si O Si O O Si O Si Si O O O O O O O Si O Si Si Si O Si O O Si O Si O O O Si Si O O O O O O Si Si O O O O O O Si Si O O O O O Si Si O O O O Si O Si O Si O Hf Hf O Hf Hf Hf O O Hf Hf O O Hf Hf O Hf O O O O O O O Hf O Hf Hf O O O Hf O O O O O O Hf O O Hf O O O Hf O O O Hf O O O Hf O Hf O O O O O O O Hf Hf O Hf Hf O O O O Y O O Y O O O Y Mo O O Mo Y O O O O O O O O O O O Mo Mo", "tags": "00010101010100010110011010101001110000010110100111100011001011001011111012222121222122121121212221111221221122111111122222211221112121211221211111111111111111111111111111", "positions_angstrom": [[4.192, 7.309, 6.315], [10.113, 2.678, 6.991], [5.676, 0.878, 5.193], [4.267, 4.832, 12.309], [7.445, 2.252, 6.698], [4.068, 7.576, 12.09], [2.158, 2.069, 6.469], [3.87, 8.793, 10.984], [2.629, 6.923, 6.087], [0.264, 0.739, 11.795], [1.363, 6.406, 8.415], [8.323, 2.6, 11.299], [7.486, 5.762, 8.649], [6.693, 7.176, 8.536], [5.198, 10.013, 6.012], [8.118, 1.324, 10.415], [8.448, 8.192, 6.448], [7.774, 5.429, 10.197], [8.38, 7.967, 11.009], [10.499, 6.681, 6.048], [5.989, 3.708, 5.325], [2.854, 3.009, 10.909], [2.562, 8.318, 10.12], [3.377, 1.341, 7.265], [9.293, 0.049, 10.966], [1.363, 6.176, 6.788], [0.408, 5.155, 15.156], [5.959, 2.256, 6.075], [5.207, 8.66, 10.066], [1.162, 3.162, 7.151], [6.44, 9.789, 7.033], [9.992, 3.858, 14.785], [1.257, 7.394, 9.756], [6.709, 0.558, 10.787], [8.837, 1.728, 7.296], [5.156, 6.067, 5.955], [8.263, 9.516, 8.851], [6.666, 4.734, 7.695], [5.213, 7.354, 9.153], [0.16, 6.554, 12.58], [4.788, 8.552, 5.409], [3.277, 2.641, 13.547], [0.84, 6.531, 11.091], [4.737, 2.256, 7.175], [5.161, 2.373, 11.701], [1.644, 3.34, 8.706], [6.424, 5.077, 6.101], [5.413, 0.763, 11.795], [10.279, 9.452, 18.498], [6.055, 10.292, 18.668], [9.098, 5.878, 12.402], [8.926, 6.031, 7.966], [8.643, 1.626, 8.903], [3.774, 10.405, 6.681], [3.865, 3.245, 12.157], [7.897, 6.477, 11.44], [4.245, 7.67, 7.912], [7.83, 5.786, 5.6], [4.82, 6.069, 10.069], [1.404, 4.589, 6.464], [10.169, 6.283, 15.994], [9.15, 9.054, 10.097], [8.938, 6.659, 6.455], [8.978, 0.225, 6.683], [5.543, 0.444, 13.375], [2.813, 1.052, 8.762], [0.057, 8.499, 9.571], [2.1, 2.18, 9.746], [0.88, 1.402, 10.463], [4.874, 6.203, 11.711], [6.444, 6.457, 12.138], [8.029, 9.513, 7.241], [5.194, 2.421, 15.838], [9.656, 1.455, 24.38], [4.409, 9.288, 23.28], [0.91, 7.849, 24.804], [6.158, 1.453, 24.381], [3.098, 3.961, 17.312], [9.656, 6.704, 24.379], [4.597, 9.119, 21.166], [2.658, 8.172, 22.987], [7.906, 9.291, 23.283], [2.658, 6.701, 24.376], [3.712, 5.576, 18.606], [0.904, 5.409, 24.746], [0.908, 4.038, 23.278], [9.606, 5.463, 20.651], [7.902, 5.411, 24.753], [3.604, 7.598, 18.397], [0.854, 9.205, 21.146], [7.909, 2.603, 24.807], [10.312, 1.135, 15.989], [6.158, 2.924, 22.991], [7.912, 1.754, 14.31], [7.909, 7.852, 24.807], [4.407, 7.85, 24.805], [7.906, 4.041, 23.281], [6.808, 4.579, 14.201], [0.136, 7.637, 17.398], [6.125, 10.388, 20.663], [7.952, 9.515, 21.024], [2.658, 2.921, 22.986], [4.406, 2.6, 24.805], [4.285, 1.038, 14.79], [7.903, 0.162, 24.755], [9.646, 0.202, 22.796], [4.264, 2.599, 18.467], [2.43, 2.046, 16.608], [0.91, 2.6, 24.804], [2.653, 0.197, 22.794], [2.647, 5.438, 20.462], [7.172, 1.704, 20.477], [1.798, 1.081, 19.934], [5.658, 1.49, 17.549], [8.379, 9.526, 14.996], [6.979, 5.234, 16.998], [7.033, 2.892, 18.141], [0.908, 9.288, 23.279], [9.656, 8.176, 22.992], [6.153, 0.201, 22.795], [0.904, 0.159, 24.748], [4.408, 4.039, 23.278], [2.654, 5.447, 22.794], [8.207, 4.004, 21.134], [0.891, 4.633, 21.131], [6.158, 6.701, 24.38], [6.152, 5.45, 22.793], [7.394, 6.457, 18.656], [2.04, 7.284, 17.269], [4.964, 10.368, 16.248], [4.408, 0.158, 24.751], [4.345, 0.98, 20.671], [6.159, 8.174, 22.992], [4.019, 4.122, 21.086], [9.645, 5.451, 22.794], [3.227, 2.479, 20.193], [9.648, 8.709, 20.247], [9.657, 2.925, 22.992], [2.658, 1.452, 24.378], [2.763, 9.819, 20.597], [4.407, 5.408, 24.75], [2.886, 9.594, 18.602], [0.052, 6.932, 19.415], [2.072, 3.83, 19.042], [1.24, 0.578, 17.891], [10.396, 1.772, 12.961], [8.247, 7.0, 20.438], [1.285, 2.408, 14.73], [2.63, 8.082, 14.233], [9.597, 2.074, 19.12], [0.913, 5.583, 13.621], [6.632, 8.967, 16.751], [1.358, 9.156, 14.181], [0.035, 7.988, 13.281], [1.682, 4.458, 15.879], [8.138, 2.877, 19.56], [8.552, 3.519, 13.193], [6.131, 7.23, 15.269], [7.596, 0.666, 16.894], [1.103, 10.009, 12.354], [5.69, 7.517, 18.202], [4.37, 5.057, 15.939], [2.314, 0.259, 14.541], [2.861, 7.443, 20.223], [8.374, 7.764, 17.662], [4.058, 10.353, 11.413], [0.573, 9.06, 15.798], [8.675, 4.809, 18.934], [6.044, 5.487, 15.53], [8.639, 0.676, 15.471]]}, "structure_after_r2SCAN": {"cell_angstrom": [10.5, 10.5, 30.0], "elements": "Si O O O O O O Si O Si O O Si O Si Si O O O O O O O Si O Si Si Si O Si O O Si O Si O O O Si Si O O O O O O Si Si O O O O O O Si Si O O O O O Si Si O O O O Si O Si O Si O Hf Hf O Hf Hf Hf O O Hf Hf O O Hf Hf O Hf O O O O O O O Hf O Hf Hf O O O Hf O O O O O O Hf O O Hf O O O Hf O O O Hf O O O Hf O Hf O O O O O O O Hf Hf O Hf Hf O O O O Y O O Y O O O Y Mo O O Mo Y O O O O O O O O O O O Mo Mo", "tags": "00010101010100010110011010101001110000010110100111100011001011001011111012222121222122121121212221111221221122111111122222211221112121211221211111111111111111111111111111", "positions_angstrom": [[4.192, 7.309, 6.315], [10.113, 2.678, 6.991], [5.676, 0.878, 5.193], [4.274, 4.807, 12.256], [7.445, 2.252, 6.698], [4.1, 7.561, 12.049], [2.158, 2.069, 6.469], [3.873, 8.788, 10.969], [2.629, 6.923, 6.087], [0.276, 0.556, 11.732], [1.363, 6.406, 8.415], [8.35, 2.494, 11.323], [7.486, 5.762, 8.649], [6.693, 7.176, 8.536], [5.198, 10.013, 6.012], [8.118, 1.262, 10.396], [8.448, 8.192, 6.448], [7.781, 5.378, 10.176], [8.401, 7.884, 10.992], [10.499, 6.681, 6.048], [5.989, 3.708, 5.325], [2.752, 3.008, 10.938], [2.568, 8.292, 10.106], [3.377, 1.341, 7.265], [9.284, -0.036, 10.933], [1.363, 6.176, 6.788], [0.678, 4.886, 15.042], [5.959, 2.256, 6.075], [5.206, 8.666, 10.044], [1.162, 3.162, 7.151], [6.44, 9.789, 7.033], [10.206, 3.627, 14.686], [1.264, 7.37, 9.758], [6.698, 0.514, 10.698], [8.837, 1.728, 7.296], [5.156, 6.067, 5.955], [8.263, 9.516, 8.851], [6.666, 4.734, 7.695], [5.213, 7.354, 9.153], [0.218, 6.389, 12.542], [4.788, 8.552, 5.409], [3.413, 2.559, 13.482], [0.862, 6.447, 11.04], [4.737, 2.256, 7.175], [5.129, 2.375, 11.458], [1.644, 3.34, 8.706], [6.424, 5.077, 6.101], [5.408, 0.785, 11.703], [10.543, 9.1, 18.358], [6.131, 9.852, 18.377], [9.14, 5.77, 12.377], [8.926, 6.031, 7.966], [8.643, 1.626, 8.903], [3.774, 10.405, 6.681], [3.89, 3.22, 12.084], [7.929, 6.392, 11.445], [4.245, 7.67, 7.912], [7.83, 5.786, 5.6], [4.822, 6.055, 10.036], [1.404, 4.589, 6.464], [10.399, 6.011, 15.845], [9.139, 8.982, 10.078], [8.938, 6.659, 6.455], [8.978, 0.225, 6.683], [5.611, 0.578, 13.273], [2.813, 1.052, 8.762], [0.053, 8.457, 9.547], [2.068, 2.161, 9.751], [0.863, 1.328, 10.434], [4.889, 6.179, 11.678], [6.457, 6.428, 12.096], [8.029, 9.513, 7.241], [5.171, 2.444, 15.963], [9.948, 0.992, 24.062], [4.701, 8.826, 22.961], [1.202, 7.387, 24.485], [6.449, 0.991, 24.062], [3.555, 3.533, 17.031], [9.948, 6.242, 24.061], [4.896, 8.668, 20.825], [2.95, 7.709, 22.668], [8.198, 8.829, 22.964], [2.95, 6.239, 24.058], [4.039, 5.163, 18.313], [1.196, 4.946, 24.427], [1.2, 3.575, 22.959], [9.893, 5.025, 20.359], [8.194, 4.948, 24.434], [3.851, 7.207, 18.114], [1.164, 8.75, 20.87], [8.2, 2.141, 24.488], [10.549, 0.893, 15.839], [6.45, 2.461, 22.673], [7.94, 1.719, 14.583], [8.201, 7.39, 24.488], [4.699, 7.387, 24.487], [8.198, 3.578, 22.962], [6.856, 4.42, 13.925], [0.43, 7.332, 17.237], [6.36, 9.998, 20.356], [8.185, 9.124, 20.709], [2.95, 2.459, 22.667], [4.697, 2.138, 24.486], [4.376, 1.012, 14.819], [8.195, -0.301, 24.437], [9.938, -0.26, 22.477], [4.605, 2.158, 18.373], [2.732, 1.611, 16.292], [1.202, 2.137, 24.486], [2.945, -0.265, 22.476], [2.942, 5.0, 20.151], [7.25, 1.354, 19.666], [2.039, 0.658, 19.744], [6.082, 1.215, 17.462], [8.562, 9.433, 14.645], [7.177, 5.027, 16.69], [7.543, 2.658, 17.501], [1.2, 8.825, 22.96], [9.948, 7.713, 22.673], [6.445, -0.262, 22.476], [1.196, -0.304, 24.429], [4.699, 3.576, 22.96], [2.946, 4.984, 22.475], [8.549, 3.459, 20.744], [1.178, 4.175, 20.795], [6.45, 6.239, 24.061], [6.444, 4.988, 22.475], [7.634, 6.142, 18.409], [2.3, 6.889, 16.984], [5.454, 10.339, 15.969], [4.7, -0.304, 24.432], [4.585, 0.553, 20.49], [6.45, 7.712, 22.673], [4.331, 3.721, 20.8], [9.937, 4.988, 22.476], [3.46, 2.052, 20.025], [9.912, 8.294, 20.064], [9.949, 2.463, 22.673], [2.95, 0.99, 24.059], [3.039, 9.395, 20.315], [4.699, 4.945, 24.431], [3.1, 9.192, 18.314], [0.324, 6.534, 19.175], [2.427, 3.367, 18.737], [1.408, 0.264, 17.725], [10.382, 1.517, 12.947], [8.528, 6.564, 20.205], [1.413, 2.148, 14.571], [2.698, 7.801, 14.148], [9.95, 1.713, 18.714], [1.048, 5.373, 13.48], [6.884, 8.682, 16.548], [1.495, 8.948, 14.086], [0.125, 7.812, 13.262], [1.944, 4.116, 15.714], [8.479, 2.547, 19.048], [8.636, 3.309, 13.241], [6.315, 7.097, 14.989], [8.04, 0.152, 16.949], [1.128, 9.809, 12.213], [5.942, 7.171, 17.918], [4.511, 4.997, 15.668], [2.522, 0.001, 14.284], [3.121, 7.007, 19.918], [8.625, 7.462, 17.464], [4.049, 10.346, 11.385], [0.799, 8.876, 15.75], [8.942, 4.467, 18.598], [6.184, 5.361, 15.28], [8.848, 0.464, 15.403]]}, "run_times": ["melt and quench of 2 cells with the learned potential PET-MAD, 64 runs (170 atoms): 2,051 to 5,493 s each on 4 vCPUs (AMD EPYC, Intel Xeon).", "r²SCAN relaxation, 128 runs (170 atoms): 131 to 1,350 s each on 16 vCPUs (AMD EPYC, Intel Xeon).", "HSE06 single point, 4 runs (170 atoms): 487 to 845 s each on 16 vCPUs (AMD EPYC, Intel Xeon)."]}